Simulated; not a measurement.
{"material": "ZrO2 with Al on 9.38% of the cation sites and V on 9.38% of the cation sites, stress-free", "series": ["Fluorite oxides with 3 Al on cation sites and 3 V on cation sites, in a cell of 32 formula units, stress-free: the host changes", "ZrO2 with n Al on cation sites and n V on cation sites, in a cell of 32 formula units, stress-free: the number n changes", "ZrO2 with 3 X on cation sites and 3 V on cation sites, in a cell of 32 formula units, stress-free: the element X changes"], "method": "Plane-wave PAW DFT in our DFT code, with static nuclei, in a neutral periodic cell of 32 formula units, Zr26Al3V3O64. Structures were searched with the learned potential PET-MAD, which also proposed the steps, and relaxed on r²SCAN+rVV10's forces at the k-point (¼, ¼, ¼). Values in r²SCAN, PBEsol and LDA are each relaxed again in that functional, on its own lattice, and HSE06's are single points on the r²SCAN+rVV10 structures. Energies, gaps and charges are taken on four k-points that include Γ, after a search for lower electronic states, which also tries spin in the main method, and in the others if the gap is narrow. A gap is between the last filled and the first empty level there, a defect's included. The smooth cutoff is centred at 570 eV, or 510 eV in HSE06. The cell's edges are free and its angles held, but for the monoclinic phase's own. The polar phase's long axis is a, its polar and spacer layers alternate along b, and its polar axis is c. Space groups are those of the pure oxides. Each phase was tested for a plateau by relaxing its atoms further, towards 0.001 eV/Å, and then its cell if they moved, and any fall of over 0.5 meV per formula unit was kept. The cations are in one fixed quasi-random arrangement. Coordinations are Hoppe's effective ones, with their weighted bond lengths. The search for the tetragonal phase leans against forms in which Hf and Zr lose their eighth bond, and of two searches for a sevenfold phase, one that keeps it whole is preferred to one that half collapses. Two cells' levels are lined up by the mean electrostatic potential at their O atoms. There is no vibrational, surface or interface energy.", "known_errors": ["The checks against measurements give mean differences, for r²SCAN+rVV10 unless another method is named. Our marks were set beforehand. A value's is in brackets, and changes between compositions or stresses have to be within 50% of their size, with 80% going the right way.", "The polar phase's lattice constants, against measured ones of HfO2 with Ce, Y or Zr and of ZrO2: 0.6% off on 16 values (mark 1%). This met our marks.", "The HSE06 gap, against a film of Hf0.5Zr0.5O2: 6% too high on 1 value (mark 10%). This met our marks.", "The tetragonal phase's energy over the monoclinic's at 0 K, against the heats of that change in hot HfO2 and ZrO2: 28% too high on 2 values (mark 30%); the change is 98% off. This missed our marks.", "Whether the dopants with which one lab found a high remanent polarisation (Y, La, Sr, Ba, Nd, Sm and Er) favour polar over monoclinic HfO2, at 6.25%, more than those with a low one (Al, Ga, In, Mg, Co and Ni): 42 of 42 pairs go the right way. This met our marks. The order within either group wasn't tested.", "Which way HfO2's phases move with more Y, Sr, Ba, Mg or Ce, against experiment: 5 of 6 go the right way. This met our marks. The wrong one is Mg's.", "Other dopants weren't checked, nor the effects of vacancies or strain.", "VASP's r²SCAN+rVV10 differs by 6% on 23 energies (of 36 meV per formula unit on average).", "In undoped crystals, on 33 energies (of 47 meV per formula unit on average), the differences from the RPA are 6% for r²SCAN+rVV10, 33% for r²SCAN, 13% for PBEsol, 35% for LDA and 50% for HSE06.", "A doped cell's stress-free phases are searched twice, the second time harder. So a lower form may remain.", "Another quasi-random arrangement of the dopants changed 84 energies between phases by 24% on average, and 28 meV per formula unit at most."], "doubts": ["Some of these results are doubtful; see the notes after them."], "energy_over_the_polar_phase_meV_per_formula_unit": {"monoclinic (P2₁/c)": {"r²SCAN+rVV10": -41.3, "r²SCAN": -52.6, "PBEsol": -51.2, "HSE06": -65.5, "methods_agree_on_the_sign": "yes among these, but the polar phase isn't kept in LDA"}, "antipolar orthorhombic (Pbca)": {"r²SCAN+rVV10": 43.5, "r²SCAN": 50.9, "PBEsol": 37.0, "HSE06": 56.0, "methods_agree_on_the_sign": "yes among these, but the polar phase isn't kept in LDA"}, "tetragonal (P4₂/nmc)": {"r²SCAN+rVV10": -51.1, "r²SCAN": -49.2, "PBEsol": -45.9, "HSE06": -49.4, "methods_agree_on_the_sign": "yes among these, but the polar phase isn't kept in LDA"}}, "lowest_of_these": {"r²SCAN+rVV10": "tetragonal", "r²SCAN": "monoclinic", "PBEsol": "monoclinic", "HSE06": "monoclinic"}, "r²SCAN+rVV10_over_the_polar_phase_in_two_other_quasi_random_arrangements_searched_once_meV_per_formula_unit": ["no polar phase was found", "no polar phase was found"], "changes": {"from": "ZrO2, stress-free", "the monoclinic (P2₁/c) phase's energy over the polar phase's, in meV per formula unit": {"r²SCAN+rVV10": -7.1, "r²SCAN": -2.2, "PBEsol": 1.5, "HSE06": -2.8, "methods_agree_on_the_sign": "too close to tell among these, but the polar phase isn't kept in LDA"}, "the antipolar orthorhombic (Pbca) phase's energy over the polar phase's, in meV per formula unit": {"r²SCAN+rVV10": 57.3, "r²SCAN": 60.9, "PBEsol": 48.2, "HSE06": 63.4, "methods_agree_on_the_sign": "yes among these, but the polar phase isn't kept in LDA"}, "the tetragonal (P4₂/nmc) phase's energy over the polar phase's, in meV per formula unit": {"r²SCAN+rVV10": -77.9, "r²SCAN": -79.6, "PBEsol": -71.9, "HSE06": -81.1, "methods_agree_on_the_sign": "yes among these, but the polar phase isn't kept in LDA"}, "the polar phase's gap, in eV": {"r²SCAN+rVV10": -2.22, "r²SCAN": -2.11, "PBEsol": -1.96, "HSE06": -2.19, "methods_agree_on_the_sign": "yes among these, but the polar phase isn't kept in LDA"}, "the polar phase's last filled and first empty levels, in eV": {"HSE06": [0.08, -2.11]}}, "phases": {"polar orthorhombic (Pca2₁)": {"search": "PET-MAD relaxed 51 starts, of which 49 kept this phase, and r²SCAN+rVV10 refined 2.", "r²SCAN+rVV10": {"a_b_c_A": [5.293, 5.0, 5.041], "volume_per_cation_site_A3": 33.35, "by_element": {"Al": {"coordination": 4.8, "bond_A": 1.902, "bader_charge_e": 2.59}, "Zr": {"coordination": 6.2, "bond_A": 2.122, "bader_charge_e": 2.69}, "V": {"coordination": 4.5, "bond_A": 1.807, "bader_charge_e": 2.35}, "O": {"coordination": 2.8, "bond_A": 2.049, "bader_charge_e": -1.32}}, "mean_anion_shifts_from_fluorite_A": {"tetragonal_along_a": 0.412, "polar_along_c": 0.174, "antipolar_along_c": 0.252}, "rms_shift_from_the_pure_phase_A": 0.27}, "r²SCAN": {"a_b_c_A": [5.344, 5.007, 5.059]}, "PBEsol": {"a_b_c_A": [5.273, 4.986, 5.038]}, "gap_eV": {"r²SCAN+rVV10": 2.18, "r²SCAN": 2.29, "PBEsol": 1.91, "HSE06": 3.33}}, "monoclinic (P2₁/c)": {"search": "PET-MAD relaxed 51 starts, of which 51 kept this phase, and r²SCAN+rVV10 refined 2.", "r²SCAN+rVV10": {"a_b_c_A": [5.358, 5.091, 5.076], "angles_deg": [90.0, 90.0, 97.8], "volume_per_cation_site_A3": 34.29, "by_element": {"Al": {"coordination": 5.1, "bond_A": 1.893, "bader_charge_e": 2.59}, "Zr": {"coordination": 6.3, "bond_A": 2.121, "bader_charge_e": 2.68}, "V": {"coordination": 4.4, "bond_A": 1.8, "bader_charge_e": 2.35}, "O": {"coordination": 2.9, "bond_A": 2.045, "bader_charge_e": -1.32}}}, "r²SCAN": {"a_b_c_A": [5.375, 5.105, 5.088], "angles_deg": [90.0, 90.0, 97.9]}, "PBEsol": {"a_b_c_A": [5.336, 5.083, 5.085], "angles_deg": [90.0, 90.0, 98.3]}, "LDA": {"a_b_c_A": [5.28, 5.041, 5.052], "angles_deg": [90.0, 90.0, 98.3]}, "gap_eV": {"r²SCAN+rVV10": 2.41, "r²SCAN": 2.43, "PBEsol": 2.07, "LDA": 2.01, "HSE06": 3.56}, "last_filled_and_first_empty_levels'_shifts_from_the_polar_phase_eV": {"HSE06": [0.07, 0.3]}}, "antipolar orthorhombic (Pbca)": {"search": "PET-MAD relaxed 67 starts, of which 50 kept this phase, and r²SCAN+rVV10 refined 4.", "r²SCAN+rVV10": {"a_b_c_A": [5.217, 4.98, 5.063], "volume_per_cation_site_A3": 32.88, "by_element": {"Al": {"coordination": 4.9, "bond_A": 1.905, "bader_charge_e": 2.59}, "Zr": {"coordination": 6.7, "bond_A": 2.139, "bader_charge_e": 2.69}, "V": {"coordination": 4.2, "bond_A": 1.807, "bader_charge_e": 2.32}, "O": {"coordination": 3.0, "bond_A": 2.066, "bader_charge_e": -1.32}}}, "r²SCAN": {"a_b_c_A": [5.234, 4.994, 5.08]}, "PBEsol": {"a_b_c_A": [5.202, 4.972, 5.049]}, "LDA": {"a_b_c_A": [5.155, 4.934, 5.006]}, "gap_eV": {"r²SCAN+rVV10": 2.08, "r²SCAN": 2.09, "PBEsol": 1.91, "LDA": 1.9, "HSE06": 3.18}, "last_filled_and_first_empty_levels'_shifts_from_the_polar_phase_eV": {"HSE06": [0.18, 0.03]}}, "tetragonal (P4₂/nmc)": {"search": "PET-MAD relaxed 115 starts, of which 114 kept this phase, and r²SCAN+rVV10 refined 12.", "r²SCAN+rVV10": {"a_b_c_A": [5.255, 5.02, 5.024], "volume_per_cation_site_A3": 33.13, "by_element": {"Al": {"coordination": 4.5, "bond_A": 1.864, "bader_charge_e": 2.59}, "Zr": {"coordination": 6.3, "bond_A": 2.13, "bader_charge_e": 2.69}, "V": {"coordination": 4.4, "bond_A": 1.798, "bader_charge_e": 2.35}, "O": {"coordination": 2.8, "bond_A": 2.044, "bader_charge_e": -1.32}}, "rms_shift_from_the_pure_phase_A": 0.34, "share_of_Hf_and_Zr_with_eight_bonds_of_those_that_vacancies_allow": 0.5}, "r²SCAN": {"a_b_c_A": [5.306, 5.03, 5.037]}, "PBEsol": {"a_b_c_A": [5.236, 5.015, 5.013]}, "LDA": {"a_b_c_A": [5.172, 4.979, 4.978]}, "gap_eV": {"r²SCAN+rVV10": 2.6, "r²SCAN": 2.56, "PBEsol": 2.28, "LDA": 2.26, "HSE06": 3.77}, "last_filled_and_first_empty_levels'_shifts_from_the_polar_phase_eV": {"HSE06": [0.03, 0.47]}}, "non-polar orthorhombic (Pbcn)": {"search": "PET-MAD relaxed 51 starts, of which 43 kept this phase, and r²SCAN+rVV10 refined 3.", "not_found": "In r²SCAN+rVV10 it relaxed to a structure nearer to the tetragonal phase. It ended 0.37 Å rms from the pure tetragonal phase, with 2 atoms over 0.7 Å from its sites, and 29% of the way to the polar phase. That end lies at -33.5 meV per formula unit from the polar phase."}}, "r²SCAN+rVV10_structure_of_the_polar_phase": {"cell_A": [[10.585, 0.0, 0.0], [0.0, 10.0, 0.0], [0.0, 0.0, 10.082]], "fractional_positions": {"Al": "0.0252 0.9964 0.9968; 0.4945 0.2609 0.2785; 0.5198 0.4956 0.5100", "Zr": "0.0136 0.0019 0.4958; 0.9938 0.2389 0.2447; 0.9896 0.2376 0.7501; 0.0206 0.5124 0.9938; 0.0037 0.4992 0.4973; 0.9930 0.7564 0.2448; 0.9817 0.7455 0.7440; 0.2389 0.0124 0.2501; 0.2323 0.0055 0.7559; 0.2701 0.2533 0.0019; 0.2692 0.2456 0.5007; 0.2403 0.5108 0.7355; 0.2667 0.7405 0.9955; 0.2605 0.7266 0.4902; 0.5142 0.0296 0.0211; 0.5107 0.0082 0.4910; 0.4868 0.2400 0.7483; 0.5229 0.5101 0.9965; 0.4884 0.7441 0.2518; 0.7392 0.0078 0.2457; 0.7392 0.9970 0.7599; 0.7681 0.2464 0.9904; 0.7643 0.2348 0.5014; 0.7317 0.5109 0.7381; 0.7721 0.7458 0.9993; 0.7507 0.7291 0.4858", "V": "0.2146 0.5037 0.2561; 0.4719 0.7678 0.7701; 0.7119 0.4852 0.2589", "O": "0.1589 0.1639 0.1401; 0.1115 0.1407 0.3800; 0.1406 0.1401 0.6292; 0.1014 0.1278 0.8853; 0.0608 0.4172 0.1770; 0.1807 0.4044 0.4047; 0.0747 0.4017 0.6619; 0.1829 0.4061 0.9130; 0.1604 0.6365 0.1294; 0.0922 0.6309 0.3724; 0.1306 0.6419 0.6200; 0.1151 0.6463 0.8702; 0.0733 0.9170 0.1546; 0.1685 0.8902 0.4015; 0.0778 0.9014 0.6634; 0.1783 0.9015 0.9202; 0.4131 0.1631 0.1446; 0.3614 0.1057 0.3849; 0.3894 0.0932 0.6340; 0.3588 0.1076 0.8903; 0.3049 0.4061 0.1624; 0.4342 0.3506 0.4236; 0.3181 0.3324 0.6785; 0.4328 0.3516 0.9191; 0.4208 0.6482 0.0934; 0.3242 0.6201 0.3235; 0.3755 0.5781 0.5812; 0.3669 0.6176 0.8537; 0.3344 0.8783 0.1447; 0.4175 0.8418 0.4213; 0.3249 0.8204 0.6830; 0.4378 0.8577 0.9058; 0.6597 0.1378 0.1182; 0.6064 0.1490 0.3673; 0.6389 0.1189 0.6228; 0.6081 0.1462 0.8774; 0.5640 0.3988 0.1825; 0.6804 0.4021 0.4115; 0.5723 0.3905 0.6552; 0.6817 0.4126 0.9148; 0.6655 0.6189 0.1294; 0.5809 0.6161 0.3721; 0.6336 0.6202 0.6051; 0.6039 0.6565 0.8615; 0.5738 0.9070 0.1743; 0.6670 0.8983 0.4164; 0.5621 0.8751 0.6785; 0.6776 0.9124 0.9332; 0.9101 0.1170 0.1040; 0.8627 0.1060 0.3677; 0.8915 0.1062 0.6181; 0.8495 0.1272 0.8564; 0.8097 0.3722 0.1792; 0.9284 0.3356 0.4200; 0.8232 0.3465 0.6650; 0.9328 0.3507 0.9215; 0.9197 0.6424 0.1004; 0.8313 0.5983 0.3445; 0.8819 0.6087 0.6102; 0.8613 0.6149 0.8631; 0.8227 0.8489 0.1713; 0.9202 0.8394 0.4202; 0.8129 0.8388 0.6645; 0.9272 0.8708 0.9085"}}, "notes_on_the_results": {"doubts": ["The cell that is listed as the polar phase is strongly distorted, and lies 27% of the way to the tetragonal phase. The other energies count from it.", "In LDA, the polar phase relaxed to a structure nearer to the tetragonal phase. It ended 0.37 Å rms from the pure tetragonal phase, with 4 atoms over 0.7 Å from its sites, and 21% of the way to the polar phase.", "The cell that is listed as tetragonal is so only on average. It has distorted with the cell's own period, and only 50% of the Hf and Zr that could have eight bonds keep them. An undistorted tetragonal phase would lie higher."]}, "run_times": ["one phase's search with PET-MAD, and its r²SCAN+rVV10 relaxations in our DFT code, 20 runs (96 atoms): 153 to 1,432 s each on 8 vCPUs (AMD EPYC, Intel Xeon).", "tighter r²SCAN+rVV10 relaxations of the phases in our DFT code, 8 runs (96 atoms): 50 to 251 s each on 8 vCPUs (AMD EPYC, Intel Xeon).", "r²SCAN+rVV10 single points in our DFT code, with a search for lower electronic states and Bader charges (96 atoms): 3,779 s on 8 vCPUs (Intel Xeon).", "the phases, bands and saddle relaxed again in r²SCAN, in our DFT code, with steps from PET-MAD (96 atoms): 365 s on 8 vCPUs (AMD EPYC).", "tighter r²SCAN relaxations of the phases in our DFT code (96 atoms): 295 s on 8 vCPUs (Intel Xeon).", "r²SCAN single points in our DFT code, with a search for lower electronic states (96 atoms): 491 s on 8 vCPUs (Intel Xeon).", "the phases, bands and saddle relaxed again in PBEsol, in our DFT code, with steps from PET-MAD (96 atoms): 234 s on 8 vCPUs (Intel Xeon).", "tighter PBEsol relaxations of the phases in our DFT code (96 atoms): 145 s on 8 vCPUs (AMD EPYC).", "PBEsol single points in our DFT code, with a search for lower electronic states (96 atoms): 142 s on 8 vCPUs (Intel Xeon).", "the phases, bands and saddle relaxed again in LDA, in our DFT code, with steps from PET-MAD (96 atoms): 401 s on 8 vCPUs (Intel Xeon).", "tighter LDA relaxations of the phases in our DFT code (96 atoms): 105 s on 8 vCPUs (AMD EPYC).", "LDA single points in our DFT code, with a search for lower electronic states (96 atoms): 70 s on 8 vCPUs (Intel Xeon).", "HSE06 single points in our DFT code, with a search for lower electronic states (96 atoms): 1,877 s on 16 vCPUs (Intel Xeon)."]}